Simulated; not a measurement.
{"molecule": "Ta(O)Me2", "what": "The cross section and rate for the ionisation of dimethyloxotantalum by electrons, with its polarisability, in the gas", "formula": "C2H6OTa", "ligands": {"Me": "methyl"}, "about": "Each species is calculated as one molecule in vacuum, in its lowest form found. Molecules are chosen to fill series, and some have never been made.", "series": ["The ions of M(O)Me2, in the gas", "The ions of Ta(O)X2, in the gas", "The ions of Ta(O)Meₙ, in the gas"], "method": {"structure": "The lowest form found of the neutral, a doublet, from starts that the learned potential OrbMol-v2 proposed. It was relaxed in ωB97X-D3(BJ), in PySCF.", "cross_section": "The binary-encounter-Bethe (BEB) model of Kim and Rudd (Phys. Rev. A 50, 3954), a formula with no fitted constant, on the binding and kinetic energies of Hartree–Fock orbitals from PySCF 2.15.1. Those are in def2-TZVP. The level with the largest share (99%) of the orbital that ωB97X-D3(BJ)'s ion lacks is moved to ωB97M-V's vertical ionisation energy, as is any that lies above that, and the others keep Hartree–Fock's energies, which are often too deep. The rates depend strongly on those levels, so they're rougher than the peak. It's the total over all the ions that a collision gives, but leaves out excitation followed by autoionisation. Orbitals of like energies are listed together. Atoms beyond Ne have that basis uncontracted, and SBKJC core potentials, after Huo and Kim (Chem. Phys. Lett. 319, 576). Ionisation from those cores is left out.", "on_G₀W₀'s_levels": "The same sum, on ωB97X-D3(BJ)'s orbitals in that basis, with their binding energies from PySCF's G₀W₀ (density-fitted, by analytic continuation), and with no level moved. Each estimates a band of the photoelectron spectrum, without spin–orbit coupling, though beyond about 20 eV a real band often breaks up into satellites. Levels that DFT puts deeper than 40 eV only keep DFT's energies, and are marked so. A level's make-up is Löwdin's, in the free atoms' orbitals. Each spin has levels of its own, which only roughly stand for the ion's multiplets.", "dipole_and_polarisability": "ωB97M-V without its VV10 term, in PySCF, with all electrons in x2c-TZVPPall and diffuse functions. The polarisability is the electronic part alone, from the dipole in small static fields."}, "checks_against_measurements": ["On 1 measured peak cross section of a transition metal's compound, BEB on Hartree–Fock's levels is off by 0.30 Å² (2.0%), but that is too few to judge. BEB on G₀W₀'s levels is off by 9.7%.", "The rates, and the cross sections away from the peak, aren't checked.", "On 23 measured first photoelectron bands of transition metals' compounds (mostly closed shells), G₀W₀ is off by a mean of 0.25 eV (2.6%) and at most 0.7 eV, which passes the limit of 5% that was set beforehand. Their deeper levels aren't checked.", "On 16 measured polarisabilities (of hydrides, halides, three metallocenes and OsO4), ωB97M-V is off by a mean of 0.31 Å³ (3.6%), which passes the limit of 6% that was set beforehand, as do its trends. It had no case like this one, so this counts as unchecked."], "vertical_ionisation_energy_eV": {"ωB97M-V": 7.78, "PBE0-D3(BJ)": 7.77, "r²SCAN-D4": 7.79, "B2GP-PLYP-D3(BJ)": 7.67, "CCSD(T)": 7.72}, "Hartree–Fock_orbitals_[binding_eV,kinetic_eV,electrons]": [[9.0, 28.9, 1, "moved to the ionisation energy"], [11.2, 36.0, 2], [12.1, 31.9, 2], [12.9, 46.7, 2], [13.2, 51.6, 2], [13.6, 62.6, 2], [15.2, 25.7, 6], [15.4, 25.6, 2], [25.3, 33.2, 4], [32.1, 81.3, 2], [49.1, 46.9, 2], [50.7, 46.0, 4], [88.8, 35.9, 2], [304.9, 435.9, 4], [558.5, 794.6, 2]], "BEB_cross_section_Å²": {"8 eV": 0.0269, "10 eV": 0.289, "12 eV": 0.605, "15 eV": 1.7, "20 eV": 4.48, "30 eV": 8.19, "50 eV": 11.1, "70 eV": 11.8, "100 eV": 11.6, "200 eV": 9.29, "500 eV": 5.51, "1000 eV": 3.35}, "its_peak": {"eV": 76, "Å²": 11.9}, "BEB_rate_coefficient_for_Maxwellian_electrons_m³_per_s": {"kT = 2 eV": {"value": 4.1e-16, "with_the_methods'_highest_and_lowest_ionisation_energies": [4.1e-16, 4.3e-16]}, "kT = 3 eV": {"value": 2.7e-15, "with_the_methods'_highest_and_lowest_ionisation_energies": [2.7e-15, 2.8e-15]}, "kT = 5 eV": {"value": 1.7e-14, "with_the_methods'_highest_and_lowest_ionisation_energies": [1.7e-14, 1.7e-14]}, "kT = 10 eV": {"value": 8.3e-14, "with_the_methods'_highest_and_lowest_ionisation_energies": [8.3e-14, 8.4e-14]}}, "on_G₀W₀'s_levels": {"G₀W₀_levels_[binding_eV,kinetic_eV,electrons,make-up]": [[7.8, 29.3, 1, "64% Ta 5d, 25% Ta 6s"], [10.2, 37.6, 2, "62% C 2p"], [11.1, 32.1, 2, "63% C 2p"], [11.8, 52.1, 4, "64% O 2p"], [11.9, 60.8, 2, "72% O 2p"], [14.2, 26.3, 6, "56% C 2p, 36% H 1s"], [14.5, 25.6, 2, "55% C 2p, 34% H 1s"], [22.1, 34.0, 4, "52% C 2s, 41% H 1s"], [26.9, 83.0, 2, "80% O 2s"], [45.0, 46.5, 4, "98% Ta 5p", "DFT's"], [45.7, 45.7, 2, "93% Ta 5p", "DFT's"], [79.5, 36.4, 2, "96% Ta 5s", "DFT's"], [279.0, 435.5, 4, "99% C 1s", "DFT's"], [522.3, 793.9, 2, "100% O 1s", "DFT's"]], "BEB_cross_section_Å²": {"8 eV": 0.0303, "10 eV": 0.293, "12 eV": 0.852, "15 eV": 2.52, "20 eV": 5.7, "30 eV": 9.8, "50 eV": 12.9, "70 eV": 13.5, "100 eV": 13.1, "200 eV": 10.4, "500 eV": 6.13, "1000 eV": 3.72}, "its_peak": {"eV": 72, "Å²": 13.5}, "BEB_rate_coefficient_for_Maxwellian_electrons_m³_per_s": {"kT = 2 eV": 5.3e-16, "kT = 3 eV": 3.6e-15, "kT = 5 eV": 2.1e-14, "kT = 10 eV": 1e-13}, "agreement": "Its first level, at 7.75 eV, is within 1% of ωB97M-V's vertical ionisation energy without its spin–orbit shift. Its peak is 14% above that on Hartree–Fock's levels, and its rate at kT = 3 eV is 32% above theirs."}, "in_ωB97M-V": {"dipole_moment_D": 3.47, "mean_polarisability_Å³": 11.3}, "atoms_in_ωB97X-D3(BJ)_Å": "Ta 0.000 0.000 0.000; O 1.344 0.461 -0.948; C -1.150 1.739 0.538; H -0.889 1.946 1.591; H -2.231 1.557 0.503; H -0.925 2.638 -0.038; C -1.036 -1.643 -0.930; H -2.126 -1.548 -0.856; H -0.750 -2.537 -0.346; H -0.769 -1.832 -1.971", "run_times": ["ωB97X-D3(BJ) relaxations of a neutral species, with its vibrations, and its single points in four functionals and with spin–orbit coupling, and its ions at that structure, its Hartree–Fock orbitals and its dipole in small fields, in PySCF (10 atoms): 1,005 s on 4 vCPUs (AMD EPYC).", "ωB97X-D3(BJ) single points of a neutral and its cation, with the neutral's Hartree–Fock orbitals and G0W0 levels, in PySCF (10 atoms): 68 s on 4 vCPUs (AMD EPYC)."]}